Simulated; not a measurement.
{"formula": "VO2", "space_group": "Pnma", "property": "band gap", "method": {"name": "HSE06, without phonons or spin–orbit coupling", "program": "dft", "known_error": "In our tests on seven magnetic oxides of Ti or V, HSE06's gap was 0.9 to 2.2 eV wider than the measured one."}, "notes": ["The least direct gap is taken within one spin.", "HSE06's band edges were sought on its k-mesh, at points where the ground state's bands lie at or near their edges, and where its own levels pointed to a narrower gap. So a place that symmetry doesn't fix is usually taken from those bands, and is only rough.", "HSE06 can hold up moments and open a false gap in a compound that is really a metal, as many with one d electron or a mixed valence are.", "Coordinates of k are in the reciprocal axes of the conventional cell.", "The remaining notes are on the crystal's structure and ground state.", "A real form can lie above another if it is made at high pressure or temperature. DFT can also misrank two forms, as r²SCAN puts rutile above anatase, and hcp Co above bcc.", "r²SCAN+U can choose the wrong magnetic order, or give one to a crystal that really has none.", "A U can give moments to a compound with one d electron that really has none, as it does the metal SrVO₃, and VO₂, whose ions really pair."], "caution": "The crystal's structure or ground state is in some doubt; see the notes after the results.", "values": {"band_gap_eV": 2.38, "gap_type": "indirect", "valence_top_at": "near k = (0.38, 0.24, 0.06)", "conduction_bottom_at": "Γ", "least_direct_gap_eV": 2.62, "least_direct_gap_at": "Γ", "sizes_of_the_largest_moments_within_atomic_spheres_μB": {"V": 0.79}}, "measured": ["Measured on VO2 (monoclinic M1, P21/c): band gap 0.6 eV.", "Measured on VO2 (phase not stated): band gap 0.6 eV (approximate value).", "Measured on VO2 (phase not stated): optical gap 0.6 eV (semiconducting low-temperature phase, approximate, gradual absorption edge, optical absorption)."], "structure": {"cell": {"a": 9.178, "b": 3.014, "c": 4.659}, "sites": [["V", "4c", 0.1357, 0.25, 0.0287], ["O", "4c", 0.2747, 0.25, 0.714], ["O", "4c", 0.4623, 0.25, 0.3032]], "relaxed_in": "r²SCAN+U (U = 1 eV on V)", "starting_structure": "a calculated one from the Alexandria database"}, "ground_state": {"method": "r²SCAN+U", "program": "dft", "energy_above_hull_meV_per_atom": 55, "band_gap_eV": 0.91, "magnetic_order": "ferromagnetic"}, "notes_on_the_results": {"notes": ["Both edges belong to the majority spin.", "The remaining notes are on the crystal's structure and ground state.", "The crystal lies 55 meV per atom above another structure of this formula, one from our own calculations in space group P2_1/c.", "Another structure of this formula, a measured one (COD 3000344) in space group P2_1/c, lies 46 meV per atom below the crystal."]}, "run_times": {"this_property": ["HSE06 single point with band energies (12 atoms, 64 k-points, bands at 3 k-points, spin-polarised): 48 s on 16 vCPUs (AMD EPYC)."]}}